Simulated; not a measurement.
{"formula": "LaI", "space_group": "P6_3/mmc", "property": "relaxed structure and formation energy", "method": {"name": "r²SCAN+rVV10", "program": "dft", "known_error": "On compounds with a large volume per atom in our tests, it missed measured formation enthalpies by 0.06 eV per atom and volumes by 1.7% on average. Its competing phases and elements may have used any of our builds. Put on one zero, their energies agreed within 0.13 meV per atom in nine of ten, but about one magnetic run in fifty ended in another state."}, "notes": ["A learned potential took the relaxation's first steps, and DFT finished it. No distortion of lower symmetry was looked for, except any that an order of spins or orbitals brings, so the crystal may be unstable against one.", "The states at the Fermi level are averaged over about 0.1 eV.", "The formation energy is relative to double hcp La and solid I₂.", "Without a U, r²SCAN+rVV10 can turn an insulating oxide or halide with moments into a metal."], "structure": {"cell": {"a": 3.952, "c": 9.796}, "sites": [["La", "2a", 0, 0, 0], ["I", "2c", "1/3", "2/3", 0.25]], "relaxed_in": "r²SCAN+rVV10", "before_relaxation": {"source": "a measured one from the Crystallography Open Database", "space_group": "P6_3/mmc", "cell": {"a": 3.929, "c": 9.712}, "sites": [["La", "2a", 0, 0, 0], ["I", "2c", "1/3", "2/3", 0.25]]}}, "values": {"formation_energy_eV_per_atom": -1.304, "cohesive_energy_eV_per_atom": 4.15, "band_gap_eV": 0.0, "states_at_fermi_level_per_eV_per_atom": 0.18, "unenhanced_sommerfeld_coefficient_mJ_per_K2_per_mol_of_atoms": 0.42, "density_g_per_cm3": 6.66, "volume_Å3_per_atom": 33.12, "magnetic_order": "antiferromagnetic", "kind_of_order_is_decided_in_this_method": true, "net_moment_μB_per_formula_unit": 0.0, "dimensions_of_bonding": 3, "is_polar": false, "nearest_neighbours_Å": {"La–I": 3.35}, "neighbours": {"La": "6 I at 3.35 Å and 6 La at 3.95 Å", "I": "6 La at 3.35 Å"}, "energy_above_hull_meV_per_atom": null}, "measured": ["Measured at an unlisted temperature: a = 3.929 Å and c = 9.712 Å (Ryazanov et al., Inorganic Chemistry 45, 2068, 2006; COD 4343902). The relaxed volume is 2.0% larger.", "Measured: volume 32.46 Å³/atom (diffraction)."], "notes_on_the_results": {"notes": ["The energy above the hull has no value, since the competing phases weren't searched for spins that no one atom holds, which could lower them too. Nor were the elements, so the formation energy may be too low.", "Through its 6 I, La shares faces with 2 La, edges with 6 La, and corners with 12 La (La–I–La 140°).", "The spin density's absolute value adds up to 0.56 μB per formula unit, and the moments within atomic spheres, without their signs, to 0.00. Before it's relaxed, this state lies 10.3 meV per atom below the one without spin. Another pattern of the spins is too close in energy to rank, so the pattern is in doubt, and with it the bands near the Fermi level. DFT often gives a metal weak moments that the real one lacks, so this one's may not be real.", "It has no gap, as the valence and conduction bands overlap, by at least 0.24 eV.", "Its bands and formation energy have no values with spin–orbit coupling, since the further runs for that didn't find the crystal's magnetic state again.", "The calculation leaves out spin–orbit coupling, which would change its few states at the Fermi level."]}, "run_times": {"relaxation_and_ground_state": ["r²SCAN+rVV10 single point, 23 runs: from 5 s (4 atoms, 192 k-points, light settings) to 5.1 min (8 atoms, 1,156 k-points, spin-polarised) on 4 vCPUs, summing to 18 min.", "r²SCAN+rVV10 single point (8 atoms, 1,500 k-points, spin-polarised): 2.2 min on 16 vCPUs (Intel Xeon).", "r²SCAN+rVV10 relaxation, 3 runs: from 12 s (4 atoms, 400 k-points, 5 steps) to 1.7 min (8 atoms, 200 k-points, spin-polarised, 2 steps) on 4 vCPUs, summing to 3.4 min.", "r²SCAN+rVV10 relaxation, 2 runs: 7 s (4 atoms, 2,023 k-points, 5 steps) and 3.0 min (8 atoms, 1,500 k-points, spin-polarised, 4 steps) on 16 vCPUs.", "r²SCAN+rVV10 single point with band energies, 3 runs (8 atoms, 1,500 k-points, spin-polarised): from 5.5 min (bands at 28 k-points) to 7.4 min (bands at 34 k-points) on 4 vCPUs (Intel Xeon), summing to 19 min.", "r²SCAN+rVV10 single point with band energies (8 atoms, 1,500 k-points, bands at 290 k-points, spin-polarised): 2.2 min on 16 vCPUs (Intel Xeon).", "r²SCAN+rVV10 single point with density of states (8 atoms, 128 k-points, 1,024-point k-mesh for the density of states, spin-polarised): 95 s on 4 vCPUs (Intel Xeon).", "r²SCAN+rVV10 single point with density of states (8 atoms, 128 k-points, 1,024-point k-mesh for the density of states, spin-polarised): 1.7 min on 16 vCPUs (Intel Xeon).", "r²SCAN+rVV10+SOC single point with density of states (8 atoms, 128 k-points, 1,024-point k-mesh for the density of states): 32 min on 4 vCPUs (Intel Xeon).", "r²SCAN+rVV10+SOC single point with band energies (8 atoms, 128 k-points, bands at 12 k-points): 17 min on 4 vCPUs (Intel Xeon).", "Together these used 8.6 vCPU-hours."]}}